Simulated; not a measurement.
{"formula": "MnZr(BO3)2", "space_group": "R-3", "property": "orbital make-up of the electronic states", "method": {"name": "r²SCAN+U (U = 1.7 eV on Mn), with Löwdin's projections of the states", "program": "our DFT code", "known_error": "In our tests on eleven compounds of Cr to Ni, VASP's U, which acts on other orbitals than our DFT code's, gave the d states 1 to 9 points more of the valence edge, in one made the lowest empty state another band's, and moved the d states' centre up by up to 0.4 eV and the anion's p down by up to 0.6 in the five where those were compared, while another choice of orbitals often changes a share by 10 to 60% of itself."}, "notes": ["Our DFT code projects the states on free atoms' orbitals, made orthogonal by Löwdin's method, and our own script averages over energy, so counts and shares are approximate.", "A shell's centre is the mean energy of the middle 80% of its filled states, over all its element's atoms, and its marks are the means around their 10% and 90% points. Its count includes its share of the bonds, so a formally empty shell has one too.", "What a shell has below the lowest energy that is counted, as in the 2s bands of N, O and F, is left out, so its count can be short.", "Energies are from the valence-band top, and states are counted down to −12 eV. A shell may have gaps between its marks, so its centre is a mean and needn't be a level. Weight in a distant band can pull a mark far out, and the centre too.", "The U lowers the filled states of the shell that it acts on and raises the empty ones, so these figures depend on its size.", "The shares of the highest filled and the lowest empty state are means over any states that are degenerate with them. Those within 0.3 eV can differ, since a flatter band nearby can outweigh that state.", "The rest of the states lies in shells that aren't named, such as most elements' outer s, or in no orbital, as between the atoms. Most metals' empty p shells aren't projected on, so their neighbours' counts and shares take in part of that weight.", "The remaining notes are on the crystal's structure and ground state.", "In our tests on oxides of divalent Mn or Ni, the gap in r²SCAN with a U was mostly too narrow, by up to 1.8 eV.", "r²SCAN+U can choose the wrong magnetic order, or give one to a crystal that really has none."], "values": {"filled_shells": {"Mn 3d": {"electrons_per_atom": 5.1, "centre_eV": -2.03, "lower_mark_eV": -4.5, "upper_mark_eV": -0.2}, "Zr 4d": {"electrons_per_atom": 1.7, "centre_eV": -4.75, "lower_mark_eV": -7.2, "upper_mark_eV": -1.9}, "B 2p": {"electrons_per_atom": 1.0, "centre_eV": -5.65, "lower_mark_eV": -6.6, "upper_mark_eV": -3.6}, "O 2p": {"electrons_per_atom": 5.0, "centre_eV": -3.94, "lower_mark_eV": -6.8, "upper_mark_eV": -1.7}}, "shares_within_0.3_eV_of_the_valence_band_top_percent": {"Mn 3d": 53, "O 2p": 40, "Zr 4d": 2, "B 2p": 1, "the rest": 4}, "shares_within_0.3_eV_of_the_conduction_band_bottom_percent": {"Zr 4d": 80, "O 2p": 9, "B 2p": 4, "Mn 3d": 3, "the rest": 4}, "shares_of_the_highest_filled_state_percent": {"O 2p": 48, "Mn 3d": 47, "B 2p": 1, "the rest": 3}, "shares_of_the_lowest_empty_state_percent": {"Zr 4d": 78, "O 2p": 8, "Mn 3d": 6, "B 2p": 6, "the rest": 3}}, "structure": {"cell": {"a": 4.829, "c": 15.471}, "sites": [["Mn", "3a", 0, 0, 0], ["Zr", "3b", 0, 0, 0.5], ["B", "6c", 0, 0, 0.2487], ["O", "18f", 0.0137, 0.2917, 0.2478]], "relaxed_in": "r²SCAN+U (U = 1.7 eV on Mn)", "starting_structure": "a calculated one from the Open Quantum Materials Database"}, "ground_state": {"method": "r²SCAN+U", "program": "our DFT code", "energy_above_hull_meV_per_atom": 9, "magnetic_order": "antiferromagnetic"}, "run_times": {"this_property": ["Our DFT code, r²SCAN+U single point with density of states (20 atoms, 90 k-points, 1,001-point k-mesh for the density of states, spin-polarised): 54 s on 16 vCPUs (AMD EPYC)."]}}